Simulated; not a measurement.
{"formula": "C13H19NO", "space_group": "Cc", "property": "relaxed structure and formation energy", "method": {"name": "r²SCAN+rVV10", "program": "dft", "known_error": "On molecular and organic crystals with hydrogen in our tests, none with a Hubbard U, it put 14 formation energies 0.1 eV per atom below their measured enthalpies, and made volumes 5% too small, on average. Its competing phases and elements may have used any of our builds. Put on one zero, their energies agreed within 0.13 meV per atom in nine of ten, but about one magnetic run in fifty ended in another state."}, "notes": ["The hull is built from a list of measured and predicted phases of these elements, in the same method. Most of those were relaxed by a learned potential and then loosely by DFT, which in a few left the potential's cell as it was.", "The formation energy leaves out zero-point energy, which matters with so much hydrogen.", "The cohesive energy is relative to free atoms, and not to free molecules.", "An organic compound can lie far above the hull and still keep, since its bonds change only over high barriers.", "The groups are judged by their atoms' distances, and leave out bonds to metals.", "A label such as C1 counts that element's sites, in the structure's order.", "The formation energy is relative to graphite, H₂ molecules, O₂ molecules and N₂ molecules.", "Our list of phases has no other structure of this formula, so none was compared.", "In a crystal of molecules, the gap in r²SCAN+rVV10 was typically 35 to 45% narrower than by G₀W₀ in our tests."], "structure": {"cell": {"a": 11.945, "b": 10.912, "c": 8.433, "beta": 94.37}, "sites": [["C", "4a", 0, 0.0484, 0], ["C", "4a", 0.0192, 0.2713, 0.0731], ["C", "4a", 0.0624, 0.1437, 0.1069], ["C", "4a", 0.0872, 0.3645, 0.0449], ["C", "4a", 0.1663, 0.299, 0.6379], ["C", "4a", 0.202, 0.3018, 0.4689], ["C", "4a", 0.2206, 0.1902, 0.7258], ["C", "4a", 0.331, 0.3104, 0.4648], ["C", "4a", 0.3492, 0.1967, 0.7376], ["C", "4a", 0.3551, 0.2864, 0.3001], ["C", "4a", 0.3737, 0.4402, 0.509], ["C", "4a", 0.3934, 0.2096, 0.5698], ["C", "4a", 0.397, 0.0807, 0.817], ["H", "4a", 0.0208, 0.0606, 0.8765], ["H", "4a", 0.0265, 0.0442, 0.5352], ["H", "4a", 0.0487, 0.1212, 0.2303], ["H", "4a", 0.0545, 0.4559, 0.0211], ["H", "4a", 0.0748, 0.2924, 0.635], ["H", "4a", 0.1528, 0.1408, 0.0942], ["H", "4a", 0.1774, 0.3522, 0.047], ["H", "4a", 0.1647, 0.3787, 0.4007], ["H", "4a", 0.1723, 0.2181, 0.4075], ["H", "4a", 0.19, 0.3838, 0.7013], ["H", "4a", 0.1938, 0.1845, 0.8466], ["H", "4a", 0.194, 0.105, 0.6649], ["H", "4a", 0.3297, 0.5064, 0.4296], ["H", "4a", 0.352, 0.4589, 0.63], ["H", "4a", 0.3778, 0.2824, 0.9416], ["H", "4a", 0.368, 0.0746, 0.9367], ["H", "4a", 0.3697, -0.0016, 0.7509], ["H", "4a", 0.3738, 0.1217, 0.5118], ["H", "4a", 0.4884, 0.0832, 0.8264], ["O", "4a", 0.386, 0.3008, 0.83], ["N", "4a", 0.3699, 0.267, 0.1687]], "relaxed_in": "r²SCAN+rVV10", "before_relaxation": {"source": "a measured one from the Crystallography Open Database", "space_group": "Cc", "cell": {"a": 12.331, "b": 11.235, "c": 8.528, "beta": 94.05}, "sites": [["C", "4a", 0, 0.0544, 0], ["C", "4a", 0.0194, 0.2703, 0.068], ["C", "4a", 0.0598, 0.147, 0.104], ["C", "4a", 0.0855, 0.3579, 0.037], ["C", "4a", 0.1765, 0.2915, 0.628], ["C", "4a", 0.2132, 0.2975, 0.462], ["C", "4a", 0.2298, 0.1865, 0.713], ["C", "4a", 0.3375, 0.3082, 0.46], ["C", "4a", 0.3531, 0.1954, 0.728], ["C", "4a", 0.3627, 0.2851, 0.295], ["C", "4a", 0.3787, 0.4335, 0.505], ["C", "4a", 0.3981, 0.2102, 0.564], ["C", "4a", 0.4021, 0.0851, 0.809], ["H", "4a", 0.0174, 0.0666, 0.8923], ["H", "4a", 0.0214, 0.0244, 0.5294], ["H", "4a", 0.0453, 0.1295, 0.2137], ["H", "4a", 0.0586, 0.4368, 0.0148], ["H", "4a", 0.0993, 0.2887, 0.628], ["H", "4a", 0.1347, 0.143, 0.0958], ["H", "4a", 0.1622, 0.3449, 0.0408], ["H", "4a", 0.1795, 0.3617, 0.4058], ["H", "4a", 0.1907, 0.2242, 0.4105], ["H", "4a", 0.1987, 0.3666, 0.6827], ["H", "4a", 0.2036, 0.1817, 0.8177], ["H", "4a", 0.2101, 0.1171, 0.6578], ["H", "4a", 0.3436, 0.491, 0.4351], ["H", "4a", 0.3608, 0.4524, 0.6098], ["H", "4a", 0.3766, 0.2806, 0.9126], ["H", "4a", 0.3782, 0.0781, 0.9132], ["H", "4a", 0.3816, 0.0174, 0.7502], ["H", "4a", 0.3832, 0.1362, 0.5124], ["H", "4a", 0.4795, 0.0931, 0.8169], ["O", "4a", 0.3843, 0.298, 0.821], ["N", "4a", 0.3773, 0.2682, 0.168]]}}, "values": {"formation_energy_eV_per_atom": -0.138, "energy_above_hull_meV_per_atom": 133, "cohesive_energy_eV_per_atom": 4.62, "band_gap_eV": 4.75, "gap_is_direct": true, "least_direct_gap_eV": 4.75, "density_g_per_cm3": 1.24, "volume_Å3_per_atom": 8.06, "magnetic_order": "none", "covalent_groups_of_non_metals_per_formula_unit": {"C13H19NO": 1}, "dimensions_of_bonding": 0, "is_polar": true, "nearest_neighbours_Å": {"H–O": 0.97, "C–H": 1.08, "C–N": 1.15, "C–C": 1.33, "C–O": 1.43}, "neighbours": {"C1, C3, C5, C6, C7 and C11": "2 H at 1.09 to 1.10 Å (107 to 108° apart) and 2 C at 1.50 to 1.55 Å (C–C–C 109 to 113°)", "C2": "3 C (1 at 1.33, 1 at 1.50 and 1 at 1.51 Å)", "C4": "2 H at 1.08 Å (117° apart) and 1 C at 1.33 Å", "C8": "4 C at 1.46 to 1.56 Å", "C9": "1 O at 1.43 Å and 3 C (1 at 1.52, 1 at 1.53 and 1 at 1.55 Å)", "C10": "1 N at 1.15 Å and 1 C at 1.46 Å (N–C–C 177°)", "C12": "1 H at 1.09 Å and 3 C (1 at 1.51, 1 at 1.55 and 1 at 1.56 Å)", "C13": "3 H at 1.09 Å and 1 C at 1.52 Å", "H1, H2, H3, H4, H5, H6, H7, H8, H9, H10, H11, H12, H13, H14, H16, H17, H18 and H19": "1 C at 1.08 to 1.10 Å", "H15": "1 O at 0.97 Å, facing 1 N at 1.93 Å (O–H···N 172°)", "O": "1 H at 0.97 Å and 1 C at 1.43 Å", "N": "1 C at 1.15 Å"}, "lowest_mixture_of_other_formulas": [{"formula": "CH4", "space_group": "I-43m", "share_of_atoms": 0.515, "formation_energy_eV_per_atom": -0.258, "structure_is_from": "the Materials Project"}, {"formula": "C", "share_of_atoms": 0.279}, {"formula": "NH3·H2O", "space_group": "Pbca", "share_of_atoms": 0.206, "formation_energy_eV_per_atom": -0.675}], "energy_above_that_mixture_meV_per_atom": 133}, "measured": ["Measured at 294 K: a = 12.331 Å, b = 11.235 Å, c = 8.528 Å and β = 94.05° (Journal of Organic Chemistry, 2003; COD 4022483). The relaxed volume is 7.0% smaller. In the measured cell, the relaxed fractional coordinates put every atom but H within 0.12 Å of its measured place, and every H within 0.29 Å. A measured place of H is often rough, above all where it was found with X-rays, which hardly see H and put it too near the atom that it is bonded to. One C atom's nearest N in the measured crystal lies at 1.13 Å, and in the relaxed one those two lie 1.15 Å apart. Either the calculation or the measurement may be at fault, since published coordinates are often much less sure than the cell."], "notes_on_the_results": {"notes": ["DFT reaches this structure both by itself and after a learned potential has taken the relaxation's first steps. No distortion of lower symmetry was looked for, except any that an order of spins or orbitals brings, so the crystal may be unstable against one.", "Its volume ends 7% smaller than in the measured structure from which it began. The calculation leaves out thermal and zero-point expansion.", "The strongest bonds, judged by their lengths, form separate C₁₃H₁₉ON groups, and the shortest contact between those is H–N at 1.93 Å. Between atoms other than H it is O–N at 2.90 Å.", "No moments survive from a start with parallel spins.", "The band gap is direct, at Γ."]}, "run_times": {"relaxation_and_ground_state": ["The learned potential PET-MAD, first guess at the structure, which DFT may not use (68 atoms): 42 s on 4 vCPUs (Intel Xeon).", "r²SCAN+rVV10 single point, 2 runs (68 atoms, 16 k-points, spin-polarised): 14 to 17 s each on 16 vCPUs (AMD EPYC).", "r²SCAN+rVV10 relaxation, 3 runs (68 atoms): from 17 s (12 k-points, 12 steps) to 36 s (16 k-points, 13 steps) on 16 vCPUs (AMD EPYC), summing to 75 s.", "r²SCAN+rVV10 single point with band energies, 2 runs (68 atoms, 24 k-points): 13 s (bands at 5 k-points) and 47 s (bands at 52 k-points) on 16 vCPUs.", "Together these used 47 vCPU-minutes."]}}